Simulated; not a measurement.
{"formula": "BaGa4O7", "space_group": "Pmn2_1", "property": "point defect", "of": {"defect": "interstitial O"}, "method": {"name": "HSE06 supercell at one k-point, with the atoms held where r²SCAN left them after a search in PBEsol, and corrected for its size", "program": "VASP 6.6.1, with our DFT code for the band gap and the permittivities, and pydefect 0.10.1 for the correction"}, "notes": ["Charges from +2 to −2 were calculated, in a supercell of 96 atoms whose images lie 10.5 Å apart. There, at one mean-value k-point, away from Γ, VASP relaxed 17 defect structures with PBEsol, and then, with r²SCAN, the best at each charge that the defect held. A relaxation stops, often at its first step in the second functional, once it is predicted to gain under 4 meV more in the first or 8 meV in the second, and that gain is counted. One that runs out of steps may have up to 50 meV left. The size correction (after Kumagai and Oba) uses a static permittivity of 10.8 to 15.2 by axis.", "Each charge's spin was chosen at a k-point that splits degenerate levels, and in PBEsol unless another came close there, so a higher one may be the true one. Only its likeliest places were calculated, so a lower one may have been missed. Only the nearest neighbours are listed, so longer bonds may be left out.", "The remaining notes are on the crystal's structure and ground state.", "The gap in r²SCAN is typically 20 to 30% too narrow, by our tests."], "caution": "Some of these results are doubtful; see the notes after them.", "structure": {"cell": {"a": 13.109, "b": 5.237, "c": 4.985}, "sites": [["Ba", "2a", 0, 0.1772, 0], ["Ga", "4b", 0.1172, 0.6782, 0.4955], ["Ga", "4b", 0.249, 0.1871, 0.4841], ["O", "2a", 0, 0.8244, 0.3799], ["O", "4b", 0.1265, 0.7232, 0.8597], ["O", "4b", 0.1282, 0.3399, 0.4109], ["O", "4b", 0.2319, 0.8505, 0.3551]], "relaxed_in": "r²SCAN", "starting_structure": "a calculated one from the Alexandria database"}, "values": {"host_band_gap_eV": 4.58, "stable_charges": [1, 0, -2], "further_charges_may_be_stable": true, "transition_levels": [{"charges": "+1/0", "above_valence_band_eV": 1.89, "below_conduction_band_eV": 2.69}, {"charges": "0/-2", "above_valence_band_eV": 2.57, "below_conduction_band_eV": 2.01}]}, "ground_state": {"method": "r²SCAN", "program": "our DFT code", "energy_above_hull_meV_per_atom": 37, "magnetic_order": "none"}, "notes_on_the_results": {"notes": ["VASP then ran HSE06 on five of the defect's structures and on the perfect cell, with the atoms held. Those are the states that were stable in r²SCAN or might become so, and the hybrid hasn't tested any other charge. The valence-band top is the perfect cell's highest level, moved by r²SCAN's step from its k-point to the true top, and the gap of 4.6 eV is HSE06's by our DFT code.", "The study in r²SCAN has these doubts. At a charge of +2, but for the move of the valence-band top to HSE06's, holes are bound hardly more deeply than in the perfect crystal, if at all, and may lie on the host. So that charge isn't counted. Whether a charge more positive than +1 is stable isn't known, since that turns on an energy that this method can't give. The hybrid ran only on its structures, so a level beside a charge of +2 isn't settled here either.", "As the Fermi level rises through the gap, the defect's charge goes from +1 to 0, then −2. (+1/0) lies 1.89 eV above the valence-band top and 2.69 eV below the conduction-band bottom. (0/−2) lies 2.57 eV above the valence-band top and 2.01 eV below the conduction-band bottom. It takes more than one electron at once (negative U), and there the charge −1 lies 0.43 eV higher.", "Counting from the valence-band top, the study from r²SCAN's energies, in the same gap, has (+2/+1) at 0.02 eV; (+1/0) at 1.70 eV; (0/−2) at 2.47 eV. Not all of that study's levels are settled.", "At a charge of −2, it has 2 Ga at 1.92 Å and 2 Ba at 2.60 to 2.69 Å, and 2 O atoms have moved 1.0 to 1.1 Å away from it. At a charge of 0, it has 1 O at 1.54 Å. At a charge of +1, with one unpaired electron and 94% of the atoms' spin on two O, it has 1 O at 1.34 Å, and one Ga atom has moved 0.8 Å away from it.", "At a charge of 0, HSE06 leaves a force of 1.5 eV/Å, net of any in the perfect cell, on an atom, so that state might gain up to some tenths of an eV by relaxing.", "HSE06 often makes so wide a gap too narrow, by a few tenths of an eV or, in the widest, by over 2 eV, so levels may lie further from one edge or both than is given, and one just inside the true gap may be missed.", "The remaining notes are on the crystal's structure and ground state.", "The crystal lies 37 meV per atom above another structure of this formula, one built by analogy with a form of BaFe₄O₇, in space group P6_3/m."], "on_the_method": {"known_error": "This sort of defect wasn't checked systematically, but donors' levels deeper than 0.1 eV were 0.3 eV from measured ones on average, and anion vacancies' 0.5 eV."}}, "run_times": {"this_property": ["Our DFT code, r²SCAN single point (24 atoms, 32 k-points): 17 s on 4 vCPUs (AMD EPYC).", "Our DFT code, HSE06 single point (24 atoms, 18 k-points): 84 s on 16 vCPUs (AMD EPYC).", "Our DFT code, r²SCAN single point with band energies (24 atoms, 64 k-points, bands at 4 k-points): 24 s on 4 vCPUs (AMD EPYC).", "Our DFT code, r²SCAN DFPT Γ-point phonons, permittivity and Born charges with their ground state (24 atoms, 32 k-points, further k-points of its own for the field's response): 2.0 min on 16 vCPUs (AMD EPYC).", "pydefect, finite-size charge corrections, 20 runs: 2 to 3 s each on 4 vCPUs (AMD EPYC), summing to 55 s.", "Its runs, timed or not, include those on the perfect crystal, and the semilocal search for the defect's structures."]}}